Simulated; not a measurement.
{"reaction": "In(tBu)Cl2 → InHCl2 + Me2C=CH2", "what": "β-Hydride elimination from tBu in (tert-butyl)dichloroindium, in the gas", "ligands": {"tBu": "tert-butyl"}, "about": "Each species is calculated as one uncharged molecule in vacuum, in its lowest form found, whatever its form in a real solid, liquid or vapour. Molecules are chosen to fill series, and some have never been made.", "series": ["β-Hydride elimination from tBu in M(tBu)Cl2, in the gas", "β-Hydride elimination from X in InCl2X, in the gas", "β-Hydride elimination from tBu in In(tBu)Z2, in the gas"], "method": {"program": "The DFT code, in Gaussian basis sets, with all electrons and scalar relativity (X2C).", "structures": "Shapes, conformers and spins were searched with the learned potential OrbMol-v2. The lowest few of each spin were then relaxed in PBE0-D3(BJ), which also gave the harmonic vibrations. That used x2c-TZVPPall on C and H, and the energies' basis on other atoms.", "energies": "Single points on those structures, each with a search for lower electronic states, in x2c-TZVPPall (quadruple zeta from K on) with added diffuse functions, and with no counterpoise correction. Open shells are unrestricted, and so is a singlet where that lowers it. Each species has the spin that is lowest in ωB97M-V, which is the main method. ωB97M(2) is a double hybrid.", "CCSD(T)": "On restricted Hartree–Fock orbitals, in x2c-TZVPPall, plus MP2's change on going to x2c-QZVPPall with added diffuse functions. Hf to Hg instead have cc-pwCVTZ-PP and cc-pwCVQZ-PP, with core potentials. The valence is correlated, with any shells just under it, and the rest is frozen. It isn't extrapolated to a complete basis.", "thermal_terms": "An ideal gas at 1 bar, of rigid rotors with PBE0-D3(BJ)'s unscaled harmonic vibrations. The entropy of modes under about 100 cm⁻¹ is damped by Grimme's formula. Only one conformer counts, so entropies and free energies of floppy molecules are rough. All the methods share these terms, and the spin–orbit shift.", "charges_and_bond_orders": "Intrinsic charges and spin populations come from the DFT code's own form of intrinsic atomic orbitals, and bond orders are Wiberg–Mayer indices in similar orbitals.", "spin_orbit_coupling": "Its shift is that of self-consistent two-component PBE0, in a triple-zeta basis with spin–orbit core potentials on heavy atoms. A light degenerate radical has its first-order lowering instead, and a free F, Cl or Br atom has its hydride's shift plus that lowering (an atom's from the DFT code's built-in PBE atom)."}, "check_against_measurements": "This kind of step is unchecked, as the check had no such case. On 16 measured enthalpies of reductive elimination (of H2, CH4, SiH4 or a halogen, mostly from groups 13 and 14), ωB97M-V is off by a mean of 11 kJ/mol (3.7%), and passes the marks that were set beforehand.", "check_of_the_search": "Of 139 random reactions that were searched again, with 2.5 times the effort and other random starts, 0 of 263 species and 2 of 32 saddles came out over 4 kJ/mol lower. The largest fall in a barrier was 41 kJ/mol (13%). The reaction enthalpies moved by a mean of 0.1 kJ/mol (0.04%). That leaves out 1 whose repeat hadn't ended.", "products_less_reactants": {"enthalpy_at_298_K_kJ_per_mol": {"ωB97M-V": 85.2, "PBE0-D3(BJ)": 97.5, "r²SCAN-D4": 91.1, "ωB97M(2)": 91.5, "CCSD(T)": 92.5}, "agreement": "The 5 values agree on its sign. They span 12 kJ/mol, or 14% of ωB97M-V's.", "its_parts_kJ_per_mol": {"ωB97M-V electronic energy": 102.9, "spin–orbit shift": 0.0, "PBE0-D3(BJ) zero-point energy": -17.6, "heating to 298 K": 0.0}, "PBE0-D3(BJ)_entropy_at_298_K_J_per_mol_K": 159, "ωB97M-V_Gibbs_energy_at_1_bar_kJ_per_mol": {"298 K": 38, "500 K": 3, "700 K": -32}, "D3(BJ)_dispersion's_part_of_PBE0's_value_kJ_per_mol": 14.5}, "barrier": {"path": "One step, in the reactant's spin, in which a hydrogen moves from the ligand's β carbon to the centre, through a four-membered ring. No other mechanism was searched, and one may be faster.", "search": "It's the lowest found in 16 tries with the learned potential OrbMol-v2, refined in PBE0-D3(BJ). It was followed downhill to both sides in PBE0-D3(BJ) too.", "check_against_measurements": "This reaction counts as unchecked, as the check had too few cases like it. A check on 9 measured activation energies (of β-hydride elimination from alkyls of B, Al and Ga, and of the decay of SiH4, Si2H6 and GeH4) missed its marks, as only 5 gave a saddle in PBE0. With ωB97M-V added for such saddles, 9 of the same cases give one, and ωB97M-V is off by a mean of 10 kJ/mol (6.3%), and most on Si2H6, whose saddle lies under its products. Its changes between like molecules are 83% off, and too few are clear for a verdict.", "from_the_separate_reactants_to_the_saddle_without_tunnelling": {"enthalpy_at_298_K_kJ_per_mol": {"ωB97M-V": 208.0, "PBE0-D3(BJ)": 206.9, "r²SCAN-D4": 201.3, "ωB97M(2)": 211.0, "CCSD(T)": 212.9}, "agreement": "The 5 values agree on its sign. They span 12 kJ/mol, or 6% of ωB97M-V's.", "its_parts_kJ_per_mol": {"ωB97M-V electronic energy": 223.5, "spin–orbit shift": 0.0, "PBE0-D3(BJ) zero-point energy": -14.4, "heating to 298 K": -1.2}, "PBE0-D3(BJ)_entropy_at_298_K_J_per_mol_K": -15, "ωB97M-V_Gibbs_energy_at_1_bar_kJ_per_mol": {"298 K": 213, "500 K": 215, "700 K": 218}, "D3(BJ)_dispersion's_part_of_PBE0's_value_kJ_per_mol": -1.6}, "saddle_in_PBE0-D3(BJ)": {"imaginary_wavenumber_cm⁻¹": 1074, "breaking": [{"bond": "C–H", "length_Å": 1.66, "order": 0.36}, {"bond": "In–C", "length_Å": 2.291, "order": 0.47}], "forming": [{"bond": "In–H", "length_Å": 1.865, "order": 0.45}], "moving_hydrogen's_intrinsic_charge_e": -0.12, "centre's_intrinsic_charge_e": 0.9, "atoms_Å": "In 0.000 0.000 0.000; C 2.274 -1.185 1.864; C 2.099 -0.019 0.917; C 2.470 1.341 1.466; C 2.351 -0.256 -0.469; H 3.332 -1.314 2.124; H 1.917 -2.124 1.437; H 1.729 -1.027 2.796; H 2.249 2.147 0.764; H 3.542 1.383 1.699; H 1.931 1.560 2.388; H 2.610 -1.256 -0.803; H 2.749 0.542 -1.087; H 1.055 -0.319 -1.504; Cl -1.198 -1.912 0.529; Cl -0.885 2.139 -0.111"}}, "rates": {"method": "Transition-state theory for this one path, with no tunnelling or recrossing. It's capped where the step or its reverse would outrun the collisions of hard spheres 5 Å across. It's the forward rate alone, in the high-pressure limit, so a small molecule at a reactor's pressure can be far slower, and a surface far faster. The rates aren't checked against measurements, and an error of 10 kJ/mol changes one 8-fold at 300 °C. The methods share their entropies, whose error can be tenfold too, and isn't in the spread.", "200 °C": {"log10_of_the_rate_per_s": {"ωB97M-V": -10.7, "PBE0-D3(BJ)": -10.6, "r²SCAN-D4": -10.0, "ωB97M(2)": -11.0, "CCSD(T)": -11.3}, "spread_across_methods_in_powers_of_ten": 1.3, "in_ωB97M-V": {"set_by": "the saddle", "ΔH_kJ_per_mol": 208, "log10_of_the_prefactor_of_exp(−ΔH/RT)_per_s": 12.2}}, "300 °C": {"log10_of_the_rate_per_s": {"ωB97M-V": -6.6, "PBE0-D3(BJ)": -6.5, "r²SCAN-D4": -6.0, "ωB97M(2)": -6.9, "CCSD(T)": -7.1}, "spread_across_methods_in_powers_of_ten": 1.1, "in_ωB97M-V": {"set_by": "the saddle", "ΔH_kJ_per_mol": 207, "log10_of_the_prefactor_of_exp(−ΔH/RT)_per_s": 12.3}}, "400 °C": {"log10_of_the_rate_per_s": {"ωB97M-V": -3.7, "PBE0-D3(BJ)": -3.6, "r²SCAN-D4": -3.2, "ωB97M(2)": -3.9, "CCSD(T)": -4.1}, "spread_across_methods_in_powers_of_ten": 0.9, "in_ωB97M-V": {"set_by": "the saddle", "ΔH_kJ_per_mol": 207, "log10_of_the_prefactor_of_exp(−ΔH/RT)_per_s": 12.4}}}, "species": [{"species": "In(tBu)Cl2", "name": "(tert-butyl)dichloroindium", "formula": "C4H9Cl2In", "spin": "singlet", "starts_relaxed": {"by the learned potential": 24, "by DFT, until clearly higher": 1}, "in_PBE0-D3(BJ)": {"bonds_to_the_centre": [{"ligand": "tBu", "count": 1, "distances_Å": {"In–C": 2.181}, "bond_order": 0.78, "relaxed_force_constant_N_per_m": 161, "ligand's_intrinsic_charge_e": -0.14}, {"ligand": "Cl", "count": 2, "distances_Å": {"In–Cl": 2.334}, "bond_order": 0.89, "relaxed_force_constant_N_per_m": 191, "ligand's_intrinsic_charge_e": -0.39}], "angles_degrees": {"C–In–Cl": [123, 126], "Cl–In–Cl": [112]}, "centre's_charge_e": {"intrinsic": 0.92, "Bader": 1.4}, "dipole_moment_D": 4.48, "highest_filled_level_eV": -7.62, "orbital_gap_eV": 5.89, "zero_point_energy_kJ_per_mol": 322.2, "entropy_at_298_K_J_per_mol_K": 443, "strongest_harmonic_infrared_bands_[cm⁻¹,km/mol]": [[347, 59], [356, 79], [1180, 70], [3010, 118], [3088, 43]], "atoms_Å": "In 0.000 0.000 0.000; C 2.405 -1.461 1.152; C 2.148 -0.240 0.287; C 2.672 1.023 0.954; C 2.776 -0.410 -1.090; H 3.488 -1.588 1.283; H 2.020 -2.378 0.702; H 1.965 -1.366 2.146; H 2.468 1.919 0.365; H 3.762 0.944 1.068; H 2.254 1.169 1.953; H 3.864 -0.501 -0.978; H 2.587 0.446 -1.741; H 2.428 -1.312 -1.598; Cl -1.637 -1.546 0.614; Cl -0.929 1.888 -1.017"}}, {"species": "InHCl2", "name": "dichlorohydridoindium", "formula": "HCl2In", "spin": "singlet", "starts_relaxed": {"by the learned potential": 16, "by DFT, until clearly higher": 3}, "in_PBE0-D3(BJ)": {"bonds_to_the_centre": [{"ligand": "H", "count": 1, "distances_Å": {"In–H": 1.695}, "bond_order": 0.89, "relaxed_force_constant_N_per_m": 211, "ligand's_intrinsic_charge_e": -0.16}, {"ligand": "Cl", "count": 2, "distances_Å": {"In–Cl": 2.314}, "bond_order": 0.92, "relaxed_force_constant_N_per_m": 215, "ligand's_intrinsic_charge_e": -0.38}], "angles_degrees": {"Cl–In–Cl": [112], "Cl–In–H": [124]}, "centre's_charge_e": {"intrinsic": 0.91, "Bader": 1.44}, "dipole_moment_D": 2.55, "highest_filled_level_eV": -8.94, "orbital_gap_eV": 6.95, "zero_point_energy_kJ_per_mol": 21.4, "entropy_at_298_K_J_per_mol_K": 312, "strongest_harmonic_infrared_bands_[cm⁻¹,km/mol]": [[360, 161], [378, 42], [465, 40], [1901, 87]], "atoms_Å": "In 0.000 0.000 0.000; H -1.133 -0.720 -1.036; Cl 2.252 -0.532 0.026; Cl -0.516 1.632 1.557"}}, {"species": "Me2C=CH2", "name": "isobutene", "formula": "C4H8", "smiles": "C=C(C)C", "spin": "singlet"}], "run_times": ["search over shapes, conformers and spins, with the learned potential OrbMol-v2, 3 runs (4 to 16 atoms): 15 to 45 s each on 4 vCPUs (AMD EPYC, Intel Xeon).", "PBE0-D3(BJ) relaxations and vibrations, in the DFT code (16 atoms): 173 s on 8 vCPUs (AMD EPYC).", "single points in four functionals, with PBE0's charges and bond orders, in the DFT code, 2 runs (16 atoms): 115 to 143 s each on 8 vCPUs (AMD EPYC).", "PBE0-D3(BJ) relaxations and vibrations, in the DFT code, 2 runs (4 to 12 atoms): 16 to 104 s each on 4 vCPUs (AMD EPYC).", "single points in four functionals, with PBE0's charges and bond orders, in the DFT code, 2 runs (4 to 12 atoms): 53 to 60 s each on 4 vCPUs (AMD EPYC).", "PBE0 single points without and with spin–orbit coupling, in the DFT code, 2 runs (16 atoms): 16 to 20 s each on 8 vCPUs (AMD EPYC).", "CCSD(T) in a triple-zeta basis, and MP2 in a quadruple-zeta one, in the DFT code, 2 runs (16 atoms): 282 to 296 s each on 16 vCPUs (AMD EPYC).", "PBE0 single points without and with spin–orbit coupling, in the DFT code, 2 runs (4 to 12 atoms): 4 to 7 s each on 4 vCPUs (AMD EPYC).", "CCSD(T) in a triple-zeta basis, and MP2 in a quadruple-zeta one, in the DFT code, 2 runs (4 to 12 atoms): 13 to 16 s each on 8 vCPUs (AMD EPYC).", "search for the saddle point, with the learned potential OrbMol-v2 (16 atoms): 286 s on 4 vCPUs (AMD EPYC).", "PBE0-D3(BJ) saddle search and vibrations, in the DFT code (16 atoms): 461 s on 8 vCPUs (AMD EPYC)."]}